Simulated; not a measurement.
{"formula": "Ca3Zn4Sn2", "space_group": "C2/m", "property": "electric field gradients and quadrupole couplings", "method": {"name": "r²SCAN", "program": "dft", "known_error": "In our tests on 74 crystals, 83 quadrupole couplings of various elements lay typically 10% from the measured ones, and within 25% four times in five, though small ones can be far off."}, "notes": ["The gradients are for atoms at rest. Vzz is the tensor's principal value of largest size. A coupling is the size of eQVzz/h, for the isotope's tabulated quadrupole moment Q (Stone, IAEA, INDC(NDS)-0833, 2021). A site's number counts its element's sites in the structure's order.", "Spin–orbit coupling is left out, which can move the gradients at and beside Sn. In our tests it moved some heavy elements' by next to nothing, and Bi's in Bi₂Se₃ by over half."], "caution": "Some of these results are doubtful; see the notes after them.", "structure": {"cell": {"a": 10.983, "b": 4.55, "c": 8.903, "beta": 110.42}, "sites": [["Ca", "2a", 0, 0, 0], ["Ca", "4i", 0.3336, 0, 0.33], ["Zn", "4i", 0.0605, 0, 0.4052], ["Zn", "4i", 0.2816, 0, 0.9611], ["Sn", "4i", 0.39, 0, 0.7261]], "relaxed_in": "r²SCAN", "starting_structure": "a calculated one from the Alexandria database"}, "values": {"sites": {"Ca1": {"Vzz_1e21_V_per_m2": -0.5, "asymmetry": 0.99, "isotope": "43Ca", "quadrupole_coupling_size_MHz": 0.493, "highest_NQR_line_MHz": 0.094}, "Ca2": {"Vzz_1e21_V_per_m2": -0.35, "asymmetry": 0.11, "isotope": "43Ca", "quadrupole_coupling_size_MHz": 0.344, "highest_NQR_line_MHz": 0.074}, "Zn1": {"Vzz_1e21_V_per_m2": 8.57, "asymmetry": 0.41, "Vzz_axis": "at 86° to its shortest bond (to Zn)", "isotope": "67Zn", "quadrupole_coupling_size_MHz": 25.3, "highest_NQR_line_MHz": 7.36}, "Zn2": {"Vzz_1e21_V_per_m2": 8.75, "asymmetry": 0.29, "Vzz_axis": "at 87° to its shortest bond (to Zn)", "isotope": "67Zn", "quadrupole_coupling_size_MHz": 25.8, "highest_NQR_line_MHz": 7.62}, "Sn": {"Vzz_1e21_V_per_m2": 4.03, "asymmetry": 0.25}}}, "ground_state": {"method": "r²SCAN", "program": "dft", "energy_above_hull_meV_per_atom": 27, "magnetic_order": "none"}, "notes_on_the_results": {"notes": ["At Ca1, Ca2 and Sn, a coarser mesh of k-points may change the gradient by up to a quarter, or by 0.04 × 10²¹ V/m² where it is small.", "Where the asymmetry is near 1, Vzz's sign and axis say little."]}, "run_times": {"this_property": ["r²SCAN single point with electric field gradients, 2 runs (9 atoms): 14 s (960 k-points) and 31 s (1,920 k-points) on 16 vCPUs (AMD EPYC)."]}}